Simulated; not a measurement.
{"formula": "ScMnP", "space_group": "P-62m", "property": "electric field gradients and quadrupole couplings", "method": {"name": "r²SCAN", "program": "dft", "known_error": "In our tests on 74 crystals, none a known magnet or with a U, 83 quadrupole couplings lay typically 10% from the measured ones, but small ones can be far off, and in four salts with nearly degenerate d orbitals Fe's Mössbauer splittings were mostly 1.6 to 3 times too large."}, "notes": ["The gradients are for atoms at rest. Vzz is the tensor's principal value of largest size. A coupling is the size of eQVzz/h, for the isotope's tabulated quadrupole moment Q (Stone, IAEA, INDC(NDS)-0833, 2021). A site's number counts its element's sites in the structure's order.", "The gradients are those of the magnetic state, whose order, uneven filling of the orbitals or slight distortion can give a site a gradient or an asymmetry that the structure's symmetry forbids. Where it makes a site's atoms differ, the largest is given. An NQR line leaves out the hyperfine field of that order, which would split it.", "The remaining notes are on the crystal's structure and ground state.", "r²SCAN can give a metal moments that are too large, or that the real one lacks, and can choose the wrong order.", "r²SCAN's large moments on Mn made several metals' volumes over 5% too large in our tests."], "caution": "Some of these results are doubtful; see the notes after them.", "structure": {"cell": {"a": 6.574, "c": 3.694}, "sites": [["Sc", "3f", 0.4067, 0, 0], ["Mn", "3g", 0.7558, 0, 0.5], ["P", "1a", 0, 0, 0], ["P", "2d", "1/3", "2/3", 0.5]], "relaxed_in": "r²SCAN", "starting_structure": "a calculated one from the Alexandria database"}, "values": {"sites": {"Sc": {"Vzz_1e21_V_per_m2": -1.36, "asymmetry": 0.54, "Vzz_axis": "at right angles to c (towards a neighbouring P)", "isotope": "45Sc", "quadrupole_coupling_size_MHz": 7.21, "highest_NQR_line_MHz": 1.5}, "Mn": {"Vzz_1e21_V_per_m2": 1.72, "asymmetry": 0.04, "isotope": "55Mn", "quadrupole_coupling_size_MHz": 13.7, "highest_NQR_line_MHz": 4.11}, "P1": {"Vzz_1e21_V_per_m2": 1.17, "asymmetry": 0.0}, "P2": {"Vzz_1e21_V_per_m2": -2.43, "asymmetry": 0.0}}}, "ground_state": {"method": "r²SCAN", "program": "dft", "energy_above_hull_meV_per_atom": 24, "magnetic_order": "ferromagnetic"}, "notes_on_the_results": {"notes": ["At Mn, P1 and P2, a coarser mesh of k-points may change the gradient by up to a quarter, or by 0.04 × 10²¹ V/m² where it is small."]}, "run_times": {"this_property": ["r²SCAN single point with electric field gradients, 2 runs (9 atoms, spin-polarised): 43 s (1,700 k-points) and 75 s (3,718 k-points) on 16 vCPUs (AMD EPYC)."]}}